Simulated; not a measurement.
{"material": "Fd-3m LaNi₂(111) on P6₃/mmc Be(0001)", "family": "joints between two conductors", "design": {"substrate": "Be", "film": "LaNi2", "fit": 1}, "method": "One abrupt interface between two stoichiometric slabs in vacuum, at 0 K, with the film strained to the substrate. Indices are on the axes of each space group's standard setting. Each crystal was relaxed beforehand in r²SCAN+rVV10 in VASP. The learned potential PET-MAD ranked its faces and endings, and with D3 chose the arrangement, and but for magnetic metals and some other magnets set the film's thinning and inner displacements and each slab's far face, which DFT holds as they are. r²SCAN+rVV10 in our DFT code (PAW, 480 eV, dipole correction) relaxed up to 6 Å on each side of the interface, and the same atoms of each slab alone, for up to three pairs of endings. The values are those of the pair with the highest work of separation less the cost of its two cuts, which is the potential's less what the bare slabs gain in DFT. That pair's bare film is then compared, by its shape, with a table, made once beforehand, of the substrates that this library's calculations relaxed for the same cut of its face. Here the most like of them lies clearly above the lowest in a cell that tiles this one, of those with no more paired anions. So the film is also started from that lowest slab, strained to fit, and relaxed and run in the same way as the search's. It ends 0.28 J/m² lower, so the work of separation, the film's bare levels and the contact potential are that film's.", "check_against_measurements": {"summary": "The works were compared with published values for 30 pairs. The 6 pairs of solid elements, whose values rest on estimated surface energies, were 0.27 J/m² off (root mean square), but the 24 of a metal on a carbide, nitride or boride, mostly measured as liquid drops and then raised by 28% (the median by which the solid metals' calculated surface energies exceed their liquids' measured surface tensions), were 1.3 J/m² too high on average, and their differences hardly beat predicting none (1.15 against 1.26 J/m²). The work functions of 41 faces, nearly all of elements, were 0.31 eV off, and 0.11 eV too low on average. Works between other compounds, and the distance, are unchecked. About a fifth of the library was added after this comparison: most of its magnets, ordered alloys and semimetals, every crystal of over 24 atoms, and those with Pr, Nd or a noble gas.", "properties": {"work of separation": {"bar": "missed, with an error in a change of 1.18 J/m², against a bar of 0.45 and 1.44 for predicting no change", "least_change_taken_as_resolved": "1.45 J/m²"}, "contact potential": {"bar": "missed, with an error in a change of 0.41 eV, against a bar of 0.30 and 0.82 for predicting no change", "least_change_taken_as_resolved": "0.45 eV"}}}, "warnings": ["Nothing tests how far the two crystals would react in time, or whether this interface could be grown. Other faces, endings or oxygen contents can give very different values."], "caution": "Some of these results are doubtful; see the notes after them.", "substrate": {"formula": "Be", "space_group": "P6_3/mmc", "lattice_lengths_A": [2.261, 2.261, 3.574], "face": "(0001)", "cells_in_the_ending": 1, "outer_planes_before_relaxing": "Be, Be at 1.8 Å", "bare_work_function_eV": 5.45}, "film": {"formula": "LaNi2", "space_group": "Fd-3m", "lattice_lengths_A": [7.277, 7.277, 7.277], "face": "(111)", "cells_in_the_ending": 1, "outer_planes_before_relaxing": "Ni, La at 0.5 Å, Ni₃ at 2.1 Å", "on_the_relaxed_bare_face": "each element's outermost atom lies at a depth of 0.0 Å for La and 0.6 Å for Ni", "note": "The lattice lengths are the unstrained crystal's, and the bare levels the strained film's.", "bare_work_function_eV": 3.15}, "fit": "4 cells of LaNi₂(111) on 21 of Be(0001), with [01-1] along [3-2-10], in 93.0 Å² and 198 atoms; the film is strained by +0.7% and +0.7% in the plane and −0.7% along its normal", "values": {"work_of_separation_J_per_m2": null, "shortest_distance_across_A": 2.2, "contact_potential_eV": -2.3}, "standard_errors": {}, "definitions": {"work_of_separation_J_per_m2": "The energy to part the interface into two relaxed slabs, with the film still strained.", "shortest_distance_across_A": "The shortest distance between an atom of the substrate and one of the film.", "contact_potential_eV": "The film's work function less the substrate's, on the bare faces that join."}, "search": ["Be ends, before relaxing and in one cell of its face, in Be, Be at 1.8 Å", "LaNi₂ ends, before relaxing and in one cell of its face, in Ni, La at 0.5 Å, Ni₃ at 2.1 Å"], "other_endings": ["with LaNi₂ ending in La, Ni₃ at 1.6 Å, the search's own cells rank 0.78 J/m² behind in the same DFT, and that pair was taken no further"], "bonding": "shortest distance across 2.20 Å (Ni–Be, the film's atom first); contacts within 1.17 times their covalent radii and 0.7 Å of both atoms' shortest: Ni–Be 12.9 per nm² at 2.20–2.54 Å, La–Be 16.1 per nm² at 2.70–3.52 Å", "structure": {"cell_A": [[-3.392, 9.792, 0.0], [-6.784, -7.834, 0.0], [0.0, 0.0, 35.84]], "symbols": "Be Be Be Be Be Be Be Be Be Be Be Be Be Be Be Be Be Be Be Be Be Be Be Be Be Be Be Be Be Be Be Be Be Be Be Be Be Be Be Be Be Be Be Be Be Be Be Be Be Be Be Be Be Be Be Be Be Be Be Be Be Be Be Be Be Be Be Be Be Be Be Be Be Be Be Be Be Be Be Be Be Be Be Be Be Be Be Be Be Be Be Be Be Be Be Be Be Be Be Be Be Be Be Be Be Be Be Be Be Be Be Be Be Be Be Be Be Be Be Be Be Be Be Be Be Be La Ni Ni Ni La Ni La Ni Ni Ni La Ni La Ni Ni Ni La Ni La Ni Ni Ni La Ni La Ni Ni Ni La Ni La Ni Ni Ni La Ni La Ni Ni Ni La Ni La Ni Ni Ni La Ni La Ni Ni Ni La Ni La Ni Ni Ni La Ni La Ni Ni Ni La Ni La Ni Ni Ni La Ni", "substrate_atoms": 126, "positions_from_the_learned_potential_A": [[-5.65, -4.57, 6.54], [-4.52, -5.22, 8.37], [-5.65, -4.57, 10.16], [-4.52, -5.22, 11.94], [-5.66, -4.57, 13.75], [-7.92, 4.52, 15.52], [-6.79, -2.61, 6.54], [-5.65, -3.26, 8.37], [-6.78, -2.61, 10.16], [-5.65, -3.26, 11.94], [-6.79, -2.61, 13.71], [-5.69, -3.24, 15.52], [-7.92, -0.65, 6.54], [-6.78, -1.3, 8.37], [-7.91, -0.65, 10.16], [-6.78, -1.31, 11.93], [-7.9, -0.64, 13.72], [-6.77, -1.24, 15.54], [-9.05, 1.31, 6.54], [-7.91, 0.66, 8.37], [-9.04, 1.31, 10.16], [-7.91, 0.65, 11.93], [-9.06, 1.31, 13.72], [-7.94, 0.7, 15.53], [-4.52, -2.61, 6.54], [-3.39, -3.26, 8.37], [-4.52, -2.61, 10.16], [-3.39, -3.27, 11.94], [-4.52, -2.6, 13.75], [-3.35, -3.25, 15.52], [-5.65, -0.65, 6.54], [-4.52, -1.3, 8.37], [-5.65, -0.65, 10.16], [-4.52, -1.31, 11.95], [-5.65, -0.67, 13.69], [-4.55, -1.31, 15.65], [-6.79, 1.31, 6.54], [-5.65, 0.66, 8.37], [-6.78, 1.31, 10.16], [-5.65, 0.65, 11.92], [-6.8, 1.32, 13.68], [-5.64, 0.67, 15.31], [-7.92, 3.26, 6.54], [-6.78, 2.61, 8.37], [-7.91, 3.27, 10.16], [-6.78, 2.62, 11.94], [-7.92, 3.25, 13.71], [-6.81, 2.61, 15.62], [-3.39, -0.65, 6.54], [-2.26, -1.3, 8.37], [-3.39, -0.65, 10.16], [-2.26, -1.31, 11.94], [-3.39, -0.65, 13.79], [-2.24, -1.33, 15.61], [-4.52, 1.31, 6.54], [-3.39, 0.66, 8.37], [-4.52, 1.31, 10.16], [-3.39, 0.65, 11.94], [-4.5, 1.32, 13.69], [-3.4, 0.66, 15.68], [-5.65, 3.26, 6.54], [-4.52, 2.61, 8.37], [-5.65, 3.27, 10.16], [-4.52, 2.61, 11.94], [-5.65, 3.25, 13.79], [-4.5, 2.62, 15.68], [-6.79, 5.22, 6.54], [-5.65, 4.57, 8.37], [-6.78, 5.22, 10.16], [-5.66, 4.57, 11.95], [-6.78, 5.21, 13.74], [-5.64, 4.6, 15.65], [-2.26, 1.31, 6.54], [-1.13, 0.66, 8.37], [-2.26, 1.31, 10.16], [-1.13, 0.65, 11.92], [-2.28, 1.31, 13.69], [-1.15, 0.66, 15.31], [-3.39, 3.26, 6.54], [-2.26, 2.61, 8.37], [-3.39, 3.27, 10.16], [-2.26, 2.61, 11.94], [-3.39, 3.24, 13.69], [-2.26, 2.6, 15.68], [-4.52, 5.22, 6.54], [-3.39, 4.57, 8.37], [-4.52, 5.22, 10.16], [-3.39, 4.57, 11.92], [-4.54, 5.22, 13.69], [-3.38, 4.55, 15.31], [-2.26, -2.61, 6.54], [-4.52, 6.53, 8.37], [-5.65, 7.18, 10.16], [-4.53, 6.53, 11.93], [-5.64, 7.18, 13.71], [-4.47, 6.49, 15.54], [-6.79, -6.53, 6.54], [-9.05, 2.61, 8.37], [-6.78, -6.53, 10.16], [-9.04, 2.61, 11.93], [-6.77, -6.52, 13.69], [-9.11, 2.59, 15.53], [-1.13, 3.26, 6.54], [-6.78, -5.22, 8.37], [-7.91, -4.57, 10.16], [-6.78, -5.22, 11.95], [-1.14, 3.26, 13.79], [-6.76, -5.25, 15.65], [-2.26, 5.22, 6.54], [-7.91, -3.26, 8.37], [-2.26, 5.22, 10.16], [-7.91, -3.27, 11.94], [-2.24, 5.23, 13.68], [-7.9, -3.24, 15.61], [-3.39, 7.18, 6.54], [-9.05, -1.3, 8.37], [-3.39, 7.18, 10.16], [-9.04, -1.3, 11.93], [-3.39, 7.17, 13.72], [-9.0, -1.31, 15.52], [-1.13, -0.65, 6.54], [-3.39, 8.49, 8.37], [-1.13, -0.65, 10.16], [-3.39, 8.49, 11.93], [-1.13, -0.68, 13.68], [-3.42, 8.44, 15.52], [-7.35, -4.87, 29.3], [-8.22, -2.44, 27.79], [-3.1, 3.47, 27.79], [-5.63, -2.93, 27.79], [-7.34, -4.88, 26.2], [-2.82, 4.91, 25.72], [-6.78, -1.95, 25.22], [-4.24, 4.42, 23.66], [-2.54, 6.37, 23.66], [-1.69, 3.93, 23.66], [-6.8, -1.93, 22.07], [-7.34, -4.91, 21.63], [-2.81, 4.91, 21.06], [-5.39, -1.53, 19.58], [-7.12, -3.49, 19.57], [-7.96, -1.04, 19.51], [-3.12, 4.91, 17.95], [-6.87, -2.26, 17.47], [-5.66, 3.95, 29.3], [-3.13, -3.42, 27.79], [-4.8, -5.35, 27.79], [-3.93, 5.88, 27.79], [-5.65, 3.93, 26.2], [-4.52, -3.9, 25.72], [-5.08, 6.86, 25.22], [-5.94, -4.39, 23.66], [-4.24, -2.44, 23.66], [-6.78, 4.91, 23.66], [-5.08, 6.86, 22.08], [-5.64, 3.94, 21.63], [-4.52, -3.9, 21.1], [-3.7, 7.42, 19.51], [-5.41, 5.45, 19.58], [-2.86, -1.87, 19.56], [-4.51, -3.93, 18.0], [-5.28, 7.1, 17.47], [-9.05, 0.03, 29.3], [-6.52, -7.33, 27.79], [-1.41, -1.43, 27.79], [-7.33, 1.96, 27.79], [-9.04, 0.01, 26.2], [-1.13, 0.01, 25.72], [-8.48, 2.95, 25.22], [-2.54, -0.48, 23.66], [-0.85, 1.48, 23.66], [-3.39, 8.82, 23.66], [-8.49, 2.94, 22.07], [-9.04, 0.01, 21.58], [-1.13, -0.02, 21.05], [-6.97, 3.42, 19.56], [-8.68, 1.46, 19.51], [-6.15, -5.86, 19.58], [-0.96, 0.24, 17.94], [-8.16, 2.97, 17.47], [-3.96, -0.95, 29.3], [-4.83, 1.48, 27.79], [-6.49, -0.45, 27.79], [-2.24, 0.98, 27.79], [-3.95, -0.97, 26.2], [-6.21, 0.99, 25.72], [-3.39, 1.97, 25.22], [-7.63, 0.5, 23.66], [-5.94, 2.46, 23.66], [-5.09, 0.01, 23.66], [-3.38, 1.97, 22.09], [-3.98, -0.97, 21.62], [-6.22, 1.01, 21.06], [-1.97, 2.47, 19.58], [-3.65, 0.48, 19.58], [-4.54, 2.94, 19.58], [-6.08, 0.7, 17.95], [-3.39, 1.96, 17.62]], "relaxed_positions_A": [[-5.65, -4.57, 6.54], [-4.52, -5.22, 8.37], [-5.65, -4.57, 10.16], [-4.52, -5.21, 11.96], [-5.66, -4.57, 13.79], [-7.93, 4.54, 15.57], [-6.79, -2.61, 6.54], [-5.65, -3.26, 8.37], [-6.78, -2.61, 10.16], [-5.65, -3.26, 11.96], [-6.78, -2.6, 13.76], [-5.69, -3.22, 15.57], [-7.92, -0.65, 6.54], [-6.78, -1.3, 8.37], [-7.91, -0.65, 10.16], [-6.78, -1.3, 11.96], [-7.9, -0.64, 13.76], [-6.78, -1.24, 15.59], [-9.05, 1.31, 6.54], [-7.91, 0.66, 8.37], [-9.04, 1.31, 10.16], [-7.91, 0.66, 11.95], [-9.06, 1.31, 13.75], [-7.94, 0.71, 15.57], [-4.52, -2.61, 6.54], [-3.39, -3.26, 8.37], [-4.52, -2.61, 10.16], [-3.39, -3.26, 11.96], [-4.52, -2.6, 13.79], [-3.35, -3.24, 15.57], [-5.65, -0.65, 6.54], [-4.52, -1.3, 8.37], [-5.65, -0.65, 10.16], [-4.52, -1.31, 11.98], [-5.64, -0.66, 13.74], [-4.55, -1.3, 15.74], [-6.79, 1.31, 6.54], [-5.65, 0.66, 8.37], [-6.78, 1.31, 10.16], [-5.65, 0.66, 11.94], [-6.8, 1.33, 13.72], [-5.65, 0.69, 15.38], [-7.92, 3.26, 6.54], [-6.78, 2.61, 8.37], [-7.91, 3.27, 10.16], [-6.78, 2.62, 11.96], [-7.92, 3.26, 13.76], [-6.82, 2.62, 15.65], [-3.39, -0.65, 6.54], [-2.26, -1.3, 8.37], [-3.39, -0.65, 10.16], [-2.27, -1.3, 11.96], [-3.39, -0.65, 13.83], [-2.25, -1.32, 15.65], [-4.52, 1.31, 6.54], [-3.39, 0.66, 8.37], [-4.52, 1.31, 10.16], [-3.39, 0.65, 11.96], [-4.5, 1.32, 13.74], [-3.4, 0.67, 15.7], [-5.65, 3.26, 6.54], [-4.52, 2.61, 8.37], [-5.65, 3.27, 10.16], [-4.53, 2.62, 11.97], [-5.65, 3.27, 13.83], [-4.51, 2.62, 15.71], [-6.79, 5.22, 6.54], [-5.65, 4.57, 8.37], [-6.78, 5.22, 10.16], [-5.66, 4.57, 11.97], [-6.78, 5.22, 13.79], [-5.64, 4.6, 15.74], [-2.26, 1.31, 6.54], [-1.13, 0.66, 8.37], [-2.26, 1.31, 10.16], [-1.13, 0.66, 11.94], [-2.28, 1.31, 13.74], [-1.15, 0.65, 15.38], [-3.39, 3.26, 6.54], [-2.26, 2.61, 8.37], [-3.39, 3.27, 10.16], [-2.25, 2.62, 11.97], [-3.38, 3.25, 13.74], [-2.27, 2.61, 15.7], [-4.52, 5.22, 6.54], [-3.39, 4.57, 8.37], [-4.52, 5.22, 10.16], [-3.39, 4.57, 11.94], [-4.54, 5.22, 13.74], [-3.38, 4.57, 15.38], [-2.26, -2.61, 6.54], [-4.52, 6.53, 8.37], [-5.65, 7.18, 10.16], [-4.53, 6.53, 11.96], [-5.64, 7.18, 13.76], [-4.48, 6.5, 15.58], [-6.79, -6.53, 6.54], [-9.05, 2.61, 8.37], [-6.78, -6.53, 10.16], [-9.04, 2.62, 11.96], [-6.78, -6.51, 13.74], [-9.1, 2.6, 15.59], [-1.13, 3.26, 6.54], [-6.78, -5.22, 8.37], [-7.91, -4.57, 10.16], [-6.78, -5.21, 11.97], [-1.13, 3.26, 13.83], [-6.78, -5.24, 15.74], [-2.26, 5.22, 6.54], [-7.91, -3.26, 8.37], [-2.26, 5.22, 10.16], [-7.91, -3.26, 11.96], [-2.23, 5.23, 13.72], [-7.9, -3.23, 15.64], [-3.39, 7.18, 6.54], [-9.05, -1.3, 8.37], [-3.39, 7.18, 10.16], [-9.04, -1.3, 11.95], [-3.38, 7.17, 13.75], [-9.01, -1.3, 15.57], [-1.13, -0.65, 6.54], [-3.39, 8.49, 8.37], [-1.13, -0.65, 10.16], [-3.39, 8.49, 11.95], [-1.14, -0.67, 13.72], [-3.42, 8.46, 15.56], [-7.34, -4.86, 29.41], [-8.21, -2.44, 27.9], [-3.09, 3.47, 27.9], [-5.62, -2.93, 27.9], [-7.33, -4.88, 26.31], [-2.81, 4.91, 25.83], [-6.77, -1.95, 25.33], [-4.23, 4.42, 23.77], [-2.53, 6.38, 23.77], [-1.68, 3.93, 23.77], [-6.78, -1.95, 22.17], [-7.33, -4.9, 21.72], [-2.8, 4.92, 21.18], [-5.38, -1.49, 19.66], [-7.1, -3.47, 19.66], [-7.94, -1.01, 19.61], [-2.99, 4.91, 18.02], [-6.81, -2.18, 17.58], [-5.65, 3.95, 29.41], [-3.12, -3.41, 27.9], [-4.79, -5.34, 27.9], [-3.92, 5.88, 27.9], [-5.63, 3.93, 26.31], [-4.51, -3.9, 25.83], [-5.07, 6.87, 25.33], [-5.92, -4.39, 23.77], [-4.23, -2.44, 23.77], [-6.77, 4.91, 23.77], [-5.07, 6.87, 22.17], [-5.63, 3.94, 21.72], [-4.51, -3.9, 21.22], [-3.69, 7.39, 19.62], [-5.39, 5.42, 19.66], [-2.85, -1.9, 19.65], [-4.52, -3.91, 18.09], [-5.27, 6.99, 17.58], [-9.04, 0.03, 29.41], [-6.51, -7.33, 27.9], [-1.39, -1.43, 27.9], [-7.31, 1.97, 27.9], [-9.03, 0.01, 26.31], [-1.11, 0.01, 25.83], [-8.46, 2.95, 25.33], [-2.53, -0.48, 23.77], [-0.84, 1.48, 23.77], [-3.38, 8.82, 23.77], [-8.47, 2.95, 22.17], [-9.04, 0.01, 21.68], [-1.12, 0.01, 21.19], [-7.0, 3.43, 19.66], [-8.71, 1.47, 19.62], [-6.18, -5.86, 19.66], [-1.03, 0.14, 18.03], [-8.26, 3.01, 17.58], [-3.95, -0.95, 29.41], [-4.81, 1.48, 27.9], [-6.48, -0.45, 27.9], [-2.23, 0.99, 27.9], [-3.94, -0.96, 26.31], [-6.2, 0.99, 25.83], [-3.38, 1.97, 25.33], [-7.62, 0.5, 23.77], [-5.92, 2.46, 23.77], [-5.07, 0.01, 23.77], [-3.39, 1.97, 22.18], [-3.96, -0.96, 21.72], [-6.22, 1.0, 21.19], [-1.96, 2.46, 19.67], [-3.67, 0.48, 19.68], [-4.53, 2.95, 19.67], [-6.13, 0.85, 18.03], [-3.38, 1.96, 17.7]], "largest_force_eV_per_A": 0.037}, "notes_on_the_results": {"warnings": ["Alone, the slab of LaNi₂ has rearranged, moving an atom of La by 3.1 Å. Its bare levels are that slab's, and the work is measured against it.", "The joined cell is the search's own, and wasn't started again from the lower bare film, so it may not be the lowest. A lower one would have a higher work, and could have another line-up and dipole.", "The comparison with measurements had each search's own bare slabs and joined cell, so it doesn't test a work that is found this way."], "why_null": "Values of work_of_separation_J_per_m2 that aren't known to be sound are left out."}, "run_times": ["structure search with the learned potential PET-MAD and D3 (198 atoms): 276 s on 16 vCPUs (AMD EPYC).", "r²SCAN+rVV10 relaxation of a slab in our DFT code, 3 runs (72 to 198 atoms): 716 to 2,345 s each on 16 vCPUs (Intel Xeon).", "r²SCAN+rVV10 single point of a slab in our DFT code, 3 runs (72 to 198 atoms): 515 to 4,921 s each on 16 vCPUs (AMD EPYC, Intel Xeon).", "r²SCAN+rVV10 relaxation of a slab in our DFT code, 2 runs (126 to 198 atoms): 63 to 687 s each on 16 vCPUs (Intel Xeon).", "r²SCAN+rVV10 single point of a slab in our DFT code, 2 runs (126 to 198 atoms): 25 to 428 s each on 16 vCPUs (Intel Xeon).", "r²SCAN+rVV10 relaxation of the film that starts from the table's slab in our DFT code (72 atoms): 843 s on 16 vCPUs (Intel Xeon).", "r²SCAN+rVV10 single point of the film that starts from the table's slab in our DFT code (72 atoms): 1,022 s on 16 vCPUs (Intel Xeon)."]}